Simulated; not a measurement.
{"material": "amorphous SiO₂/largely crystalline HfO₂ with an oxide layer of 50% Be and 50% Ho, at 10.9×10¹⁴ cations/cm²", "family": "thinner and thicker dipole layers between amorphous silica and largely crystalline hafnia", "design": {"dopant": "Ho", "codopant": "Be", "share": 50, "cations": 12}, "added_cations_1e14_per_cm2": {"Be": 5.44, "Ho": 5.44}, "method": "Learned potentials made this structure. NEP89 quenched the two films, and PET-MAD relaxed them, and then, with every mass set to 25 u, melted the middle of the stack at 5000 K, held it at 3200 K for 4.5 ps, cooled it to 1400 K in 9 ps and then to 100 K, and relaxed it. r²SCAN in our DFT code at 500 eV (PAW, Γ point, dipole correction) then relaxed it for up to 12 steps, towards 0.12 eV/Å. Atoms tagged 0 stayed where the potentials put them, and those tagged 2 moved as one body. The undoped stacks' and crystalline oxides' values were calculated beforehand in our DFT code, with the same PAW files. A threshold shift is the vacuum step of a blank, which is the same stack with a layer of HfO₂, less this stack's. The learned potential is poor for open 4f shells, so it melted Y in place of Ho, and only the DFT relaxation tells the two apart. There Ho is trivalent, with its 4f electrons held in the core, so their levels are left out of the gap. The blank's layer has as many cations as this one. What HSE06 adds to the blank is taken from a blank with eight. No cell was tested for whether bonds still join the silica to the hafnia.", "check_against_measurements": "At this dose the method failed its check. With La, Al and Y, mean shifts from the blank were 0.37 V off, where predicting no shift gives 0.29, though the three came out in the measured order. From the stack with no layer, which wasn't the check's zero, they were 0.20 V off. The measured values were interpolated or scaled from other doses, and the other elements and quantities are unchecked at this one. No measured shift was compared for Be. No measured shift was compared for Ho.", "limits": "There is no silicon channel, gate metal or fixed charge, and the layer was put at the interface by hand. The potentials have no explicit long-range electrostatics. PET-MAD's energies favour large dipoles more than r²SCAN's do, so it probably exaggerates differences between layers. The slab's free faces can set its gap. The melt's height is fixed by an assumed volume for each oxide, which the added thickness mostly repeats.", "note": "This is one small glass. Its step scatters from glass to glass by 0.6 to 1.2 V, depending on the layer, so only the mean of many is a prediction. A state's shares are as our DFT code divides it among the atoms, and another division would give other shares.", "caution": "Some of these results are doubtful; see the notes after them.", "zero_of_the_shifts": "The blank only adds HfO₂ to HfO₂, which should shift nothing, yet its vacuum step lies 0.41 ± 0.05 V from that of the stack with no layer, for an unknown cause. So the zero of these shifts is unsure by about that much, and those from the blank were mostly more negative than the measured ones. This layer's mean shift is negative from the blank and positive from the stack with no layer, so the calculation doesn't show which way it moves a threshold.", "threshold_shift_of_all_cells_V": {"mean": -0.375, "standard_error": 0.075, "cells": 128, "mean_from_the_stack_with_no_layer": 0.035}, "r2SCAN": {"vacuum_step_hafnia_less_silica_eV": -1.511, "slab_gap_eV": 3.793, "highest_filled_state_shares": {"O": 0.93, "Si": 0.0, "Hf": 0.02, "Be": 0.01, "Ho": 0.03}, "lowest_empty_state_shares": {"O": 0.4, "Si": 0.0, "Hf": 0.57, "Be": 0.0, "Ho": 0.02}, "threshold_shift_V": -0.42, "largest_force_left_eV_per_angstrom": 0.607, "dopants": {"Be": {"effective_coordination_number": 3.18, "oxygen_bond_angstrom": 1.589, "share_of_its_oxygens_on_Si": 0.29, "share_of_its_oxygens_on_Hf": 0.5}, "Ho": {"effective_coordination_number": 6.04, "oxygen_bond_angstrom": 2.274, "share_of_its_oxygens_on_Si": 0.23, "share_of_its_oxygens_on_Hf": 0.69}}, "Si_O_Si_bridges": 44, "oxygens_on_one_Si": 8, "O_O_bonds": 0}, "structure_from_the_learned_potentials": {"cell_angstrom": [10.5, 10.5, 29.0], "elements": "O O O Si O Si O Si O O O Si Si O Si O Si O O Si O O O Si Si O O O Si Si O Si O Si O Si O Si O Si O O Si O Si O O O O Si O O O O O O O O O O Si O Si O Si O O O O O Si O O O O O Hf O Hf Hf Hf Hf O O O O Hf O O Hf O O Hf O O Hf O O Hf O O O Hf O O O O Hf O Hf Hf O O O Hf O Hf O Hf O Hf O O Hf O O O O O O O O O O Hf Hf O Hf O Hf O O Hf O O O O Be Ho O Ho Ho O O O Ho O Ho O Be O Be O Be Be O O Ho O O Be", "tags": "000101100101110000010110110111000110101010011011010010101100001101010001111121112211212122222212221121112121221222111212111222212112112122122112111111111111111111111111111", "positions_angstrom": [[5.747, 2.725, 7.618], [1.735, 3.892, 5.649], [0.318, 4.396, 7.796], [6.137, 3.261, 9.063], [6.294, 5.914, 7.478], [3.668, 3.945, 10.584], [2.27, 3.939, 9.734], [0.259, 4.372, 6.168], [9.318, 0.576, 5.387], [8.786, 7.145, 11.974], [5.131, 6.697, 5.382], [1.1, 9.043, 11.98], [0.977, 4.806, 9.233], [0.265, 10.42, 11.951], [8.843, 1.992, 6.048], [10.344, 5.91, 5.765], [7.461, 5.685, 8.58], [9.013, 8.357, 6.027], [1.593, 8.544, 7.751], [6.484, 9.632, 10.965], [6.5, 4.325, 5.427], [5.907, 9.211, 9.489], [2.594, 9.123, 12.568], [5.953, 2.95, 6.029], [1.807, 7.906, 9.259], [6.484, 5.901, 12.652], [3.918, 0.04, 8.614], [10.314, 4.655, 10.369], [9.852, 6.96, 13.175], [4.413, 9.01, 8.892], [9.634, 3.344, 5.558], [9.035, 6.769, 6.229], [1.346, 0.962, 8.42], [10.175, 4.36, 11.97], [0.727, 3.242, 12.486], [6.416, 5.857, 5.848], [0.877, 8.454, 10.473], [2.049, 9.017, 6.269], [6.326, 1.996, 10.026], [10.226, 0.905, 8.45], [7.21, 6.423, 10.004], [4.352, 7.884, 7.721], [3.193, 3.701, 6.377], [1.525, 6.335, 9.124], [7.272, 6.795, 11.577], [0.735, 9.336, 5.411], [3.311, 8.278, 9.879], [3.563, 5.059, 11.763], [9.304, 1.963, 7.616], [5.525, 1.831, 11.454], [8.743, 6.346, 7.802], [9.842, 10.011, 7.724], [4.029, 2.472, 11.219], [4.4, 3.028, 5.464], [8.045, 10.061, 11.124], [3.531, 5.275, 6.858], [4.958, 4.253, 9.619], [6.394, 2.521, 12.576], [7.236, 1.981, 5.712], [2.794, 10.474, 6.376], [9.833, 9.723, 6.124], [7.792, 6.409, 5.274], [9.358, 0.508, 11.374], [9.138, 1.602, 12.536], [3.943, 6.858, 6.484], [9.724, 1.125, 9.946], [7.516, 4.09, 8.897], [0.342, 8.222, 13.18], [2.828, 7.73, 5.671], [3.059, 2.506, 7.499], [2.815, 0.906, 7.729], [5.475, 0.195, 11.641], [2.086, 2.466, 20.002], [5.15, 9.908, 16.608], [8.475, 5.467, 19.056], [7.937, 2.554, 14.53], [0.307, 5.501, 23.296], [4.752, 4.341, 14.962], [7.284, 6.966, 19.476], [0.344, 1.56, 19.503], [2.058, 8.166, 22.191], [7.306, 5.502, 23.296], [5.734, 0.364, 19.558], [0.473, 2.552, 17.793], [7.308, 6.754, 21.712], [5.631, 2.872, 20.037], [9.056, 8.165, 22.194], [6.426, 6.439, 15.822], [7.305, 4.03, 21.908], [5.553, 2.914, 22.198], [0.306, 9.28, 21.908], [9.055, 4.354, 23.723], [7.308, 0.25, 23.302], [7.304, 1.504, 21.72], [6.776, 8.279, 17.848], [0.306, 0.249, 23.302], [5.561, 9.602, 23.723], [2.056, 4.352, 23.726], [2.111, 4.006, 17.965], [2.026, 7.881, 19.98], [7.309, 9.283, 21.905], [5.251, 1.668, 15.472], [7.178, 1.39, 15.844], [4.892, 8.391, 14.405], [5.551, 1.546, 23.674], [5.607, 5.722, 18.826], [2.054, 6.794, 23.664], [3.737, 6.431, 19.436], [5.556, 6.797, 23.666], [3.805, 5.502, 23.294], [6.415, 8.505, 15.803], [3.803, 4.029, 21.906], [9.054, 9.601, 23.726], [9.058, 1.544, 23.674], [2.905, 8.695, 14.576], [8.922, 7.922, 20.124], [5.343, 5.046, 16.806], [2.054, 1.542, 23.677], [1.732, 8.884, 18.197], [5.554, 4.356, 23.72], [3.928, 1.665, 19.493], [3.427, 5.47, 17.453], [1.805, 8.309, 16.13], [2.054, 2.912, 22.201], [0.306, 6.753, 21.711], [3.806, 6.754, 21.71], [2.059, 9.6, 23.721], [3.295, 10.438, 18.716], [9.059, 6.795, 23.668], [9.055, 2.531, 19.985], [0.481, 10.288, 18.869], [0.306, 1.502, 21.719], [2.238, 5.14, 19.68], [5.454, 7.975, 20.111], [9.054, 2.914, 22.2], [5.055, 9.257, 18.561], [3.803, 1.503, 21.719], [5.559, 8.166, 22.192], [6.975, 3.885, 16.685], [3.808, 0.249, 23.301], [3.811, 9.282, 21.907], [3.666, 7.926, 18.06], [7.156, 1.72, 19.642], [0.306, 4.029, 21.909], [7.563, 10.013, 15.289], [0.309, 5.678, 12.773], [9.639, 4.25, 15.664], [4.339, 0.472, 15.795], [4.495, 6.918, 12.616], [3.769, 2.771, 17.895], [2.484, 4.463, 13.75], [0.508, 6.356, 16.141], [9.211, 6.723, 14.621], [8.68, 4.131, 12.538], [0.692, 1.964, 14.694], [0.074, 6.41, 19.584], [0.338, 5.089, 17.885], [7.716, 4.818, 14.633], [2.849, 6.688, 14.013], [2.234, 1.502, 14.649], [1.66, 4.264, 15.8], [4.543, 2.838, 14.723], [6.345, 8.187, 11.738], [0.035, 2.093, 13.295], [0.409, 3.312, 15.556], [7.834, 1.604, 17.759], [0.201, 7.66, 17.864], [8.991, 3.814, 17.739], [2.949, 0.195, 15.191], [3.226, 2.478, 14.045], [7.932, 2.615, 12.927]]}, "structure_after_r2SCAN": {"cell_angstrom": [10.5, 10.5, 29.0], "elements": "O O O Si O Si O Si O O O Si Si O Si O Si O O Si O O O Si Si O O O Si Si O Si O Si O Si O Si O Si O O Si O Si O O O O Si O O O O O O O O O O Si O Si O Si O O O O O Si O O O O O Hf O Hf Hf Hf Hf O O O O Hf O O Hf O O Hf O O Hf O O Hf O O O Hf O O O O Hf O Hf Hf O O O Hf O Hf O Hf O Hf O O Hf O O O O O O O O O O Hf Hf O Hf O Hf O O Hf O O O O Be Ho O Ho Ho O O O Ho O Ho O Be O Be O Be Be O O Ho O O Be", "tags": "000101100101110000010110110111000110101010011011010010101100001101010001111121112211212122222212221121112121221222111212111222212112112122122112111111111111111111111111111", "positions_angstrom": [[5.747, 2.725, 7.618], [1.735, 3.892, 5.649], [0.318, 4.396, 7.796], [6.131, 3.251, 9.079], [6.294, 5.914, 7.478], [3.629, 3.888, 10.606], [2.233, 3.994, 9.752], [0.259, 4.372, 6.168], [9.318, 0.576, 5.387], [8.743, 7.149, 11.91], [5.131, 6.697, 5.382], [0.937, 9.08, 11.89], [0.922, 4.813, 9.241], [-0.101, 10.301, 12.088], [8.843, 1.992, 6.048], [10.344, 5.91, 5.765], [7.461, 5.685, 8.58], [9.013, 8.357, 6.027], [1.593, 8.544, 7.751], [6.32, 9.497, 11.031], [6.5, 4.325, 5.427], [5.795, 9.097, 9.555], [2.387, 9.424, 12.458], [5.953, 2.95, 6.029], [1.714, 7.927, 9.254], [6.61, 5.737, 12.629], [3.918, 0.04, 8.614], [10.188, 4.558, 10.279], [9.814, 6.848, 13.069], [4.324, 8.98, 8.914], [9.634, 3.344, 5.558], [9.035, 6.769, 6.229], [1.346, 0.962, 8.42], [9.987, 4.19, 11.845], [0.501, 3.037, 12.35], [6.416, 5.857, 5.848], [0.721, 8.575, 10.365], [2.049, 9.017, 6.269], [6.299, 1.955, 10.02], [10.226, 0.905, 8.45], [7.159, 6.428, 9.988], [4.352, 7.884, 7.721], [3.193, 3.701, 6.377], [1.387, 6.362, 9.178], [7.204, 6.768, 11.567], [0.735, 9.336, 5.411], [3.189, 8.292, 9.859], [3.529, 4.854, 11.907], [9.304, 1.963, 7.616], [5.39, 1.748, 11.384], [8.743, 6.346, 7.802], [9.842, 10.011, 7.724], [3.894, 2.328, 11.056], [4.4, 3.028, 5.464], [7.88, 9.965, 11.007], [3.531, 5.275, 6.858], [4.943, 4.218, 9.667], [6.132, 2.542, 12.546], [7.236, 1.981, 5.712], [2.794, 10.474, 6.376], [9.833, 9.723, 6.124], [7.792, 6.409, 5.274], [9.119, 0.446, 11.318], [8.83, 1.533, 12.464], [3.943, 6.858, 6.484], [9.703, 1.06, 9.948], [7.516, 4.09, 8.897], [0.442, 8.007, 13.07], [2.828, 7.73, 5.671], [3.059, 2.506, 7.499], [2.815, 0.906, 7.729], [5.372, 0.132, 11.667], [1.752, 2.391, 19.737], [5.067, 10.019, 16.432], [8.201, 5.421, 18.879], [7.71, 2.505, 14.464], [-0.019, 5.439, 23.061], [4.481, 4.412, 14.676], [7.008, 6.916, 19.28], [0.018, 1.48, 19.233], [1.732, 8.104, 21.956], [6.98, 5.44, 23.061], [5.424, 0.269, 19.362], [0.162, 2.423, 17.465], [6.982, 6.692, 21.477], [5.308, 2.792, 19.802], [8.73, 8.103, 21.959], [6.052, 6.398, 15.416], [6.979, 3.968, 21.673], [5.227, 2.852, 21.963], [-0.02, 9.218, 21.673], [8.729, 4.292, 23.488], [6.982, 0.187, 23.067], [6.978, 1.441, 21.485], [6.481, 8.153, 17.588], [-0.02, 0.186, 23.067], [5.235, 9.54, 23.488], [1.73, 4.29, 23.491], [1.851, 3.901, 17.817], [1.749, 7.816, 19.734], [6.983, 9.221, 21.67], [5.007, 1.737, 15.278], [6.896, 1.245, 15.632], [4.569, 8.293, 14.358], [5.225, 1.484, 23.44], [5.324, 5.697, 18.606], [1.728, 6.732, 23.429], [3.397, 6.411, 19.228], [5.23, 6.735, 23.431], [3.479, 5.44, 23.059], [6.163, 8.501, 15.593], [3.477, 3.966, 21.671], [8.728, 9.538, 23.491], [8.732, 1.482, 23.44], [2.578, 8.601, 14.328], [8.625, 7.891, 19.883], [5.107, 5.06, 16.671], [1.728, 1.48, 23.442], [1.422, 8.846, 17.915], [5.228, 4.294, 23.485], [3.614, 1.546, 19.293], [3.148, 5.38, 17.285], [1.451, 8.36, 15.918], [1.728, 2.849, 21.966], [-0.02, 6.691, 21.476], [3.48, 6.692, 21.476], [1.733, 9.538, 23.486], [3.0, 10.329, 18.501], [8.733, 6.733, 23.433], [8.746, 2.456, 19.728], [0.135, 10.216, 18.611], [-0.02, 1.44, 21.484], [1.975, 5.076, 19.526], [5.14, 7.928, 19.869], [8.728, 2.852, 21.965], [4.752, 9.189, 18.31], [3.477, 1.441, 21.484], [5.233, 8.104, 21.957], [6.767, 4.032, 16.533], [3.482, 0.187, 23.066], [3.485, 9.22, 21.673], [3.384, 7.865, 17.768], [6.822, 1.638, 19.412], [-0.02, 3.966, 21.674], [7.342, 9.918, 14.975], [0.163, 5.487, 12.662], [9.482, 4.116, 15.572], [4.122, 0.508, 15.622], [4.617, 6.195, 13.421], [3.477, 2.616, 17.696], [2.067, 4.317, 13.599], [0.465, 6.219, 15.97], [9.196, 6.606, 14.528], [8.513, 4.01, 12.441], [0.471, 1.806, 14.602], [-0.208, 6.345, 19.361], [0.09, 4.953, 17.762], [7.706, 4.738, 14.541], [2.49, 6.528, 14.134], [2.022, 1.388, 14.5], [1.469, 4.076, 15.722], [4.302, 2.849, 14.445], [6.259, 8.088, 11.867], [-0.22, 1.924, 13.217], [0.209, 3.046, 15.648], [7.493, 1.583, 17.523], [-0.028, 7.52, 17.641], [8.721, 3.756, 17.588], [2.763, 0.119, 15.082], [2.975, 2.415, 13.873], [7.686, 2.576, 12.85]]}, "notes_on_the_results": {"known_limit": "Where our DFT code holds a lanthanide's 4f shell in the core, it uses pslibrary's PAW files with an added f projector. That projector was set by agreement with VASP, so a repeat in VASP isn't wholly independent. "}, "run_times": ["melt and quench of 2 cells with the learned potential PET-MAD, 64 runs (171 atoms): 2,297 to 5,352 s each on 4 vCPUs (AMD EPYC, Intel Xeon).", "r²SCAN relaxation in our DFT code, 128 runs (171 atoms): 134 to 730 s each on 16 vCPUs (AMD EPYC, Intel Xeon).", "HSE06 single point in our DFT code, 4 runs (171 atoms): 404 to 484 s each on 16 vCPUs (AMD EPYC)."]}